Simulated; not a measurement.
{"formula": "LiSr4Si4N8F", "space_group": "P4nc", "property": "surface energy and band edges", "of": {"face": "(1 1 0)", "termination": "half a plane of N, with Si at 0.98 Å beneath it as cut"}, "method": {"name": "r²SCAN on a slab, with HSE06 for the band edges that are marked so", "program": "dft", "known_error": "In our tests on ten faces, ionisation energies were on average 0.4 eV off in HSE06 and 0.8 in r²SCAN, and up to 1.1 and 1.7 too low (MgO), and seven faces' affinities 0.3 and 0.4 eV off on average, and up to 0.9 and 1.2; the surface energy is untested."}, "notes": ["The band edges are the crystal's own, and leave out the face's states in the gap.", "The cut leaves half of one plane on each side, and a face that ends in a whole plane can have very different values.", "The cut breaks 16.6 Sr–N (2.63 to 3.01 Å) and 5.5 Si–N (1.72 Å) bonds per nm², for the two new faces together.", "The slab is bare and stoichiometric. A learned potential (PET-OMat) chose its cut and starting positions, from which r²SCAN relaxed it, with its middle held. A reconstruction may have been missed.", "The remaining notes are on the crystal's structure and ground state.", "The gap in r²SCAN is typically 20 to 30% too narrow, by our tests."], "values": {"surface_energy_J_per_m2": 1.47, "ionisation_energy_eV": 4.13, "electron_affinity_eV": 1.39, "ionisation_energy_hse06_eV": 4.63, "electron_affinity_hse06_eV": 1.1, "gap_at_face_eV": 2.28, "empty_surface_states_below_conduction_bottom_eV": 0.46, "tensile_surface_stress_averaged_over_directions_N_per_m": -0.5, "outer_atoms_move_out_from_slab_middle_A": {"N": -0.36}}, "structure": {"cell": {"a": 9.319, "c": 5.5}, "sites": [["Li", "2a", 0, 0, -0.0009], ["Sr", "8c", 0.0561, 0.2667, 0.4102], ["Si", "8c", 0.1196, 0.7702, 0.9077], ["N", "8c", 0.0644, 0.2085, 0.9142], ["N", "8c", 0.1729, 0.675, 0.6568], ["F", "2a", 0, 0, 0.371]], "relaxed_in": "r²SCAN", "starting_structure": "a calculated one from the Materials Cloud three-dimensional crystals database, as copied in the data set Massive Atomic Diversity", "slab": {"atoms": 108, "thickness_A": 19.8, "surface_cell": {"a": 5.5, "b": 13.18, "gamma": 90.0}}}, "ground_state": {"method": "r²SCAN", "program": "dft", "energy_above_hull_meV_per_atom": 0, "magnetic_order": "none"}, "notes_on_the_results": {"notes": ["Another cut of this face gives 1.47 J/m²."]}, "run_times": {"this_property": ["The learned potential PET-OMat, first guess at the structure, which DFT may not use (36 atoms): 11 s on 4 vCPUs (AMD EPYC).", "The learned potential PET-OMat, screening and relaxations of candidate slabs, 4 runs: from 1.8 min (at most 128 atoms, 1 face) to 12 min (at most 200 atoms, 6 faces) on 16 vCPUs, summing to 24 min.", "r²SCAN single point, 20 runs: from 21 s (72 atoms, 8 k-points, cell with vacuum) to 10 min (180 atoms, 30 k-points, cell with vacuum) on 16 vCPUs (AMD EPYC), summing to 46 min.", "r²SCAN single point, 5 runs: from 22 s (72 atoms, 3 k-points, cell with vacuum) to 45 s (36 atoms, 36 k-points) on 4 vCPUs, summing to 2.4 min.", "r²SCAN relaxation in a fixed cell, 8 runs (cell with vacuum): from 30 s (72 atoms, 6 k-points, 7 steps) to 2.8 min (180 atoms, 4 k-points, 8 steps) on 16 vCPUs (AMD EPYC), summing to 9.2 min.", "r²SCAN single point with band energies, 4 runs (cell with vacuum): from 1.7 min (108 atoms, 8 k-points, bands at 18 k-points) to 7.3 min (180 atoms, 6 k-points, bands at 14 k-points) on 16 vCPUs (AMD EPYC), summing to 13 min.", "r²SCAN single point with band energies, 2 runs (36 atoms, bands at 1 k-point): 19 s (16 k-points) and 28 s (36 k-points) on 4 vCPUs (Intel Xeon).", "HSE06 single point, 5 runs: from 40 s (36 atoms, 36 k-points) to 3.0 min (108 atoms, 4 k-points, cell with vacuum) on 16 vCPUs (AMD EPYC), summing to 7.6 min.", "Together these used 27 vCPU-hours.", "These runs were for 7 cuts of its faces together."]}}